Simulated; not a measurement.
{"formula": "Ba3SiSe5", "space_group": "Pnma", "property": "band gap", "method": {"name": "HSE06, without phonons or spin–orbit coupling, but for the values that name the coupling", "program": "dft", "known_error": "In our tests on 150 semiconductors to which it gave 1 to 4 eV, HSE06 missed the measured gap by 0.3 eV on average, and was up to about 1 eV too narrow in ionic ones."}, "notes": ["In our tests on 16 gaps under 4 eV, HSE06 with the coupling was 0.2 eV narrower than measured on average, and it can be 1 eV narrower in an ionic crystal.", "Coordinates of k are in the reciprocal axes of the conventional cell."], "values": {"band_gap_eV": 3.1, "gap_type": "indirect", "valence_top_at": "Γ", "conduction_bottom_at": "zone-boundary point k = (0, 0, 0.5)", "least_direct_gap_eV": 3.17, "least_direct_gap_at": "Γ", "band_gap_with_spin_orbit_eV": 3.01}, "measured": ["Measured: band gap 2.58 eV (orthorhombic)."], "structure": {"cell": {"a": 12.406, "b": 9.864, "c": 8.888}, "sites": [["Ba", "4c", 0.02, 0.25, 0.1125], ["Ba", "8d", 0.1819, 0.017, 0.5742], ["Si", "4c", 0.3996, 0.25, 0.8066], ["Se", "4c", 0.219, 0.25, 0.8482], ["Se", "4c", 0.2647, 0.25, 0.3157], ["Se", "4c", 0.498, 0.25, 0.0189], ["Se", "8d", 0.0558, 0.561, 0.1809]], "relaxed_in": "r²SCAN+rVV10", "starting_structure": "a calculated one from the Open Quantum Materials Database"}, "ground_state": {"method": "r²SCAN+rVV10", "program": "dft", "energy_above_hull_meV_per_atom": 0, "band_gap_eV": 2.62, "magnetic_order": "none"}, "notes_on_the_results": {"notes": ["The gap with spin–orbit coupling is HSE06's, less the 0.09 eV that the coupling takes from the gap in r²SCAN on this structure."]}, "run_times": {"this_property": ["HSE06 single point with band energies (36 atoms, 4 k-points, bands at 4 k-points): 53 s on 32 vCPUs (Intel Xeon).", "r²SCAN single point (36 atoms, 12 k-points): 42 s on 4 vCPUs (Intel Xeon).", "r²SCAN single point (36 atoms, 36 k-points): 18 s on 16 vCPUs (AMD EPYC).", "r²SCAN single point with band energies, 3 runs (36 atoms, 12 k-points): from 10 s (bands at 8 k-points) to 51 s (bands at 48 k-points) on 16 vCPUs (AMD EPYC), summing to 80 s.", "r²SCAN+SOC single point with band energies (36 atoms, 12 k-points, with a search for the band edges over many further k-points): 1.7 min on 16 vCPUs (AMD EPYC).", "Together these used 84 vCPU-minutes.", "Of these, the runs added for a study of the band edges with spin–orbit coupling (methods run: r²SCAN, r²SCAN+SOC) used 56 vCPU-minutes.", "A calculation may also rest on runs that weren't added for it."]}}